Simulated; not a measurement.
{"formula": "Tm2In", "space_group": "P6_3/mmc", "property": "electron–phonon coupling and superconductivity", "method": {"name": "An attempt at harmonic phonons and their coupling to the electrons by linear response in r²SCAN, without spin–orbit coupling, and then at the isotropic Eliashberg equations, with an assumed μ* of 0.13, the conventional value (arXiv:cond-mat/9604124), which we take at the phonons' root mean square energy", "program": "our DFT code", "known_error": "In our tests on 39 superconductors it gave 0.3 to 5.5 times the measured transition temperature, and typically 1.3 times, on 20 its λ was typically 1.5 times the value inferred from experiment, and a few metals that hardly superconduct, or don't, got transitions of up to 12 K, but no crystal in those tests has 4f moments."}, "notes": ["Our DFT code relaxed the crystal again in r²SCAN, where its volume is the same. Linear response gave its harmonic phonons and their coupling to the electrons, on a mesh that stands for a supercell 13 Å wide. The electrons' smearing of 0.4 eV, with which the phonons were calculated, can hide a weak charge-density wave. For the sums over the Fermi surface, the phonons and their coupling were interpolated onto a much denser mesh.", "The 4f moments of Tm, which would break the pairs and could remove any transition, are left out.", "The remaining notes are on the crystal's structure and ground state.", "Tm is calculated as trivalent, with its 4f electrons held in the core, so their moment and levels are left out. Its PAW file is pslibrary's, regenerated with an added f projector that was set by agreement with VASP."], "caution": "Some of these results are doubtful; see the notes after them.", "structure": {"cell": {"a": 5.282, "c": 6.619}, "sites": [["Tm", "2a", 0, 0, 0], ["Tm", "2c", "1/3", "2/3", 0.25], ["In", "2d", "1/3", "2/3", 0.75]], "relaxed_in": "r²SCAN", "starting_structure": "a measured one from the Crystallography Open Database"}, "values": {"electron_phonon_coupling_lambda": null, "superconducting_temperature_without_4f_moments_K": null}, "ground_state": {"method": "r²SCAN", "program": "our DFT code", "energy_above_hull_meV_per_atom": 0, "magnetic_order_without_4f_moments": "ferromagnetic", "kind_of_order_is_decided_in_this_method": false}, "notes_on_the_results": {"notes": ["No value is given. The ground state has moments, which a run in PBEsol didn't keep, and this calculation is of the crystal without them.", "The run's numbers follow all the same. They may be far off.", "Coupling: λ = 0.70, with 1.18 states per eV per atom at r²SCAN's Fermi level. The density of states is averaged over much less than 0.1 eV, and a mean over that range differs from it. The phonons that couple have a logarithmic mean of 7.1 meV and a root mean square of 8.8 meV, so λ⟨ω²⟩ = 54 meV². That product goes inversely as the mass of the atoms that move, so it weighs light atoms most, and compares the strength of scattering only between crystals of like masses. The highest phonon is 18.3 meV.", "Phonons under 7.1 meV give half of λ. By wavevector, the 38% of the zone that couples most strongly gives half. The three lowest of the 18 branches give 41%. By the atoms that move, Tm gives 0.54 and In gives 0.16.", "Transition: the isotropic Eliashberg equations give 2.0 K with an assumed repulsion of μ* = 0.13 at the phonons' root mean square energy, 2.7 K with 0.10 and 1.4 K with 0.16. McMillan's formula gives 2.2 K, and Allen and Dynes's 2.2 K.", "The anisotropic equations, which let the gap vary over the Fermi surface as it can in a clean crystal, and follow the density of states away from the Fermi level, give 2.6 K. At a quarter of that temperature, the middle 90% of the states at the Fermi level have gaps of 0.25 to 0.55 meV, a spread of 82% of their mean.", "The coupling makes the electrons 1 + λ = 1.70 times as heavy, and with that their heat capacity over the temperature is γ = 14.17 mJ/(mol K²) per formula unit. The bands alone give a plasma energy of E = 3.3 eV and a Fermi speed of v = 0.31 × 10⁶ m/s, in the mean over directions. Without defects, the London penetration depth is then ħc√(1 + λ)/E = 78 nm. Mitrović's fit gives a superconducting gap of Δ = 0.306 meV for the isotropic transition, and so a coherence length of ħv/(πΔ(1 + λ)) = 124 nm.", "With an eighth of the points on the mesh for the Fermi surface, λ comes out within 1%, and the transition within 0.1 K. The full mesh's density of states is within 3% of the converged one. The phonons' own mesh wasn't refined. At q = (0.5, 0, 0) and q = (0.5, 0, 0.5) in the reciprocal axes of the cell that is given, where a distortion would double the primitive cell, the phonons are merely interpolated, so an instability there could be missed.", "The remaining notes are on the crystal's structure and ground state.", "The magnetic order is undecided, since the lowest states are too close to rank with confidence. DFT often gives a metal weak moments, outside its 4f shells, that the real one lacks, so this one's may not be real. In the real crystal, ordered 4f spins can induce such weak moments, and set their order."]}, "run_times": {"this_property": ["Our DFT code, r²SCAN single point, 2 runs (6 atoms): 7 s (100 k-points) and 14 s (800 k-points) on 4 vCPUs (Intel Xeon).", "Our DFT code, r²SCAN relaxation (6 atoms, 294 k-points, 3 steps): 13 s on 4 vCPUs (Intel Xeon).", "Our DFT code, r²SCAN DFPT electron–phonon coupling with its ground state, Boltzmann resistivity and Eliashberg equations (6 atoms, 486 k-points, 18-point q-mesh, 3,888-point fine k- and q-mesh): 11 min on 60 vCPUs (AMD EPYC).", "Together these used 11 vCPU-hours."]}}